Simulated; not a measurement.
{"formula": "Ag4BiF10", "space_group": "I4/m", "property": "magnetic ordering temperature, exchange couplings and magnons", "method": {"name": "r²SCAN linear response, with a classical Monte Carlo", "program": "The DFT code and UppASD 6.0.2"}, "notes": ["These values belong to the calculated collinear order, which may well not be the real one, and another order would have others.", "The spins are turned slightly, with all the electrons free to relax, and the energy is mapped on E = −Σ J e·e over pairs of unit vectors, so a positive J favours parallel spins.", "The Curie–Weiss temperature is much rougher than an ordering temperature, and can have the wrong sign where couplings compete.", "A coupling's neighbours are the number of such pairs that an atom of its first site has, on average.", "An element's sites are numbered as they come in the structure.", "The values leave out spin–orbit coupling.", "The remaining notes are on the crystal's structure and ground state.", "Without a U, r²SCAN can turn an insulating oxide or halide with moments into a metal.", "r²SCAN can give a metal moments that are too large, or that the real one lacks, and can choose the wrong order."], "caution": "Some of these results are doubtful; see the notes after them.", "structure": {"cell": {"a": 8.682, "c": 5.5}, "sites": [["Ag", "8h", 0.1967, 0.4066, 0], ["Bi", "2a", 0, 0, 0], ["F", "4d", 0, 0.5, 0.25], ["F", "16i", 0.1193, 0.1808, 0.2524]], "relaxed_in": "r²SCAN", "starting_structure": "a calculated one from the Alexandria database"}, "values": {"curie_temperature_K": 122, "mean_field_temperature_K": 179, "curie_weiss_temperature_K": 179, "model_keeps_the_order": true, "magnon_bandwidth_meV": 193, "spin_wave_stiffness_meV_Å2": 251, "exchange_stiffness_pJ_per_m": 1.5, "mean_spins_with_what_they_induce_μB": {"Ag": 0.75}, "chief_couplings": [{"pair": "Ag–Ag", "distance_Å": 3.78, "neighbours": 1, "J_meV": 14.1}, {"pair": "Ag–Ag", "distance_Å": 3.84, "neighbours": 4, "J_meV": 4.4}, {"pair": "Ag–Ag", "distance_Å": 3.9, "neighbours": 2, "J_meV": 2.5}, {"pair": "Ag–Ag", "distance_Å": 3.98, "neighbours": 2, "J_meV": 5.0}, {"pair": "Ag–Ag", "distance_Å": 5.5, "neighbours": 3, "J_meV": 0.26}, {"pair": "Ag–Ag", "distance_Å": 6.73, "neighbours": 4, "J_meV": -0.42}, {"pair": "Ag–Ag", "distance_Å": 6.73, "neighbours": 8, "J_meV": 0.0}]}, "ground_state": {"method": "r²SCAN", "program": "dft", "energy_above_hull_meV_per_atom": 66, "magnetic_order": "ferromagnetic"}, "notes_on_the_results": {"notes": ["An oxide or a halide without a gap is often a false metal, whose couplings can be far from the real crystal's.", "In this calculation it is a metal. The moment on F1 (0.20 μB) counts as induced, and not as a spin. Induced moments are by Hirshfeld's partitioning. Divalent silver is like divalent copper, for which KCuF₃ came out over four times too warm, and it has hardly been tested here.", "All of one atom's couplings add up to: Ag +46.3 meV. The model fades them out between 12 and 24 Å, and each sum is of the faded ones, though the chief couplings are given whole.", "In the model this order is stable against every small turn, so no spiral, canting or other order lies lower.", "Moments this small change their size as they turn, which the model leaves out, so the temperatures may be wrong by a factor of two or more.", "The magnons are from linear spin-wave theory without anisotropy. Their stiffness is the geometric mean of three principal values that run from 230 to 290 meV Å². The higher magnons would be broadened by the electrons' spin flips. The model holds these small moments at a fixed size, so its magnons may be far off.", "The response is on a k-mesh of 648 points, with a smearing of 0.1 eV.", "A metal's distant couplings converge slowly. In our test on 142 metals of up to 16 atoms, by the force theorem, a k-mesh 1.5 times as fine, with the couplings faded out by 36 Å, changed the mean-field temperature by a median 1%. It changed those stiffnesses and magnon speeds that we would give as values by a median 3%, and one in ten by over 14%, and it reversed the order's stability against small turns in 9 of the metals."]}, "run_times": {"this_property": ["r²SCAN single point (15 atoms, 81 k-points, spin-polarised, light settings): 10 s on 4 vCPUs (AMD EPYC).", "r²SCAN single point with exchange couplings (15 atoms, 648 k-points, spin-polarised): 3.7 min on 16 vCPUs (Intel Xeon).", "UppASD, classical Heisenberg Monte Carlo temperature scan with the model's ground state and spin waves (4 spins and 2,286 couplings per cell, supercells of some thousands of spins): 3.5 min on 2 vCPUs (AMD EPYC).", "Together these used 67 vCPU-minutes."]}}